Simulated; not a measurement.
{"material": "amorphous SiO₂/largely crystalline HfO₂ with an oxide layer of Tb", "family": "dipole layers between amorphous silica and largely crystalline hafnia", "design": {"dopant": "Tb", "codopant": null, "share": 50}, "added_cations_1e14_per_cm2": {"Tb": 7.26}, "method": "Learned potentials made this structure. NEP89 quenched the two films, and PET-MAD relaxed them, and then, with every mass set to 25 u, melted the middle of the stack at 5000 K, held it at 3200 K for 4.5 ps, cooled it to 1400 K in 9 ps and then to 100 K, and relaxed it. r²SCAN in our DFT code at 500 eV (PAW, Γ point, dipole correction) then relaxed it for up to 12 steps, towards 0.12 eV/Å. Atoms tagged 0 stayed where the potentials put them, and those tagged 2 moved as one body. The undoped stacks' and crystalline oxides' values were calculated beforehand in our DFT code, with the same PAW files. A threshold shift is the vacuum step of a blank, which is the same stack with a layer of HfO₂, less this stack's. The learned potential is poor for open 4f shells, so it melted Y in place of Tb, and only the DFT relaxation tells the two apart. There Tb is trivalent, with its 4f electrons held in the core, so their levels are left out of the gap.", "check_against_measurements": "This method missed its check: for six elements, differences between mean shifts were 0.32 V off, where 0.25 was allowed and predicting no change gives 0.44. That supports a large change's direction, and not its size. The other quantities are unchecked. No measured shift was compared for Tb.", "limits": "There is no silicon channel, gate metal or fixed charge, and the layer was put at the interface by hand. The potentials have no explicit long-range electrostatics. PET-MAD's energies favour large dipoles more than r²SCAN's do, so it probably exaggerates differences between layers. The slab's free faces can set its gap. The melt's height is fixed by an assumed volume for each oxide, which the added thickness mostly repeats.", "note": "This is one small glass. Its step scatters from glass to glass by 0.6 to 1.2 V, depending on the layer, so only the mean of many is a prediction. A state's shares are as our DFT code divides it among the atoms, and another division would give other shares.", "caution": "Some of these results are doubtful; see the notes after them.", "zero_of_the_shifts": "The blank only adds HfO₂ to HfO₂, which should shift nothing, yet its vacuum step lies 0.26 ± 0.05 V from that of the stack with no layer, for an unknown cause. So the zero of these shifts is unsure by about that much, and those from the blank were mostly more negative than the measured ones.", "threshold_shift_of_all_cells_V": {"mean": -0.387, "standard_error": 0.08, "cells": 128, "mean_from_the_stack_with_no_layer": -0.123}, "r2SCAN": {"vacuum_step_hafnia_less_silica_eV": -1.858, "slab_gap_eV": 3.837, "highest_filled_state_shares": {"O": 0.95, "Si": 0.03, "Hf": 0.0, "Tb": 0.01}, "lowest_empty_state_shares": {"O": 0.4, "Si": 0.0, "Hf": 0.6, "Tb": 0.0}, "threshold_shift_V": 0.568, "largest_force_left_eV_per_angstrom": 0.488, "dopants": {"Tb": {"effective_coordination_number": 5.28, "oxygen_bond_angstrom": 2.287, "share_of_its_oxygens_on_Si": 0.53, "share_of_its_oxygens_on_Hf": 0.65}}, "Si_O_Si_bridges": 39, "oxygens_on_one_Si": 18, "O_O_bonds": 0}, "structure_from_the_learned_potentials": {"cell_angstrom": [10.5, 10.5, 29.0], "elements": "O O O Si O Si Si Si Si O O O Si O O Si O O Si O Si O O Si O Si O Si O Si O O O O O Si O O Si O Si O O O O O O Si O O O O O O O Si O Si Si Si Si O Si O O O O O Si O O O O Hf O Hf Hf O O O O O O O O O Hf Hf O O O Hf O Hf O O O O Hf O Hf O O O Hf O Hf Hf O O O O Hf Hf Hf O Hf Hf O Hf O O O Hf Hf Hf O O O Hf O Hf O O O O O O O O Hf O O O Tb O Tb O O O O O O O O O O Tb Tb Tb Tb Tb Tb O", "tags": "10100111100101111100001100001000111111010101001000010001111010110101010022122122122221112121112222212211211121221221111211112212122111212111122211111111111111111111", "positions_angstrom": [[1.06, 7.995, 10.357], [8.64, 5.703, 7.591], [2.381, 9.875, 9.154], [5.654, 4.928, 6.782], [6.681, 10.021, 8.891], [6.0, 0.946, 9.156], [1.65, 1.91, 14.06], [1.102, 5.448, 12.198], [2.291, 4.399, 9.637], [6.353, 4.644, 8.228], [8.553, 8.902, 7.473], [1.256, 2.409, 12.559], [1.719, 0.686, 8.572], [8.336, 1.039, 12.049], [5.21, 6.359, 11.781], [9.247, 10.306, 11.473], [4.748, 0.505, 10.09], [0.261, 10.462, 11.952], [2.967, 1.622, 6.003], [2.766, 3.223, 5.692], [8.082, 9.222, 8.97], [2.188, 3.916, 8.061], [7.924, 7.838, 9.844], [2.052, 1.98, 11.199], [8.873, 7.211, 5.444], [7.969, 4.474, 8.438], [9.904, 9.843, 5.432], [2.728, 4.519, 6.646], [0.306, 2.215, 15.018], [0.227, 0.651, 5.973], [0.451, 7.987, 6.814], [4.494, 1.259, 5.51], [5.271, 4.042, 13.979], [9.076, 10.182, 9.848], [8.468, 4.727, 9.919], [2.374, 8.311, 9.458], [1.23, 1.533, 9.872], [2.617, 6.156, 12.12], [8.563, 2.838, 6.05], [3.053, 0.923, 11.908], [8.208, 5.837, 6.021], [6.864, 1.987, 10.074], [2.876, 1.287, 7.597], [5.748, 1.286, 12.368], [8.455, 3.114, 7.664], [5.592, 3.574, 5.916], [0.989, 4.712, 10.72], [9.53, 8.482, 6.26], [0.432, 0.506, 7.589], [6.58, 5.996, 5.973], [1.726, 0.815, 5.311], [8.785, 8.908, 12.223], [4.114, 5.325, 6.907], [0.811, 6.047, 8.6], [7.326, 1.817, 5.635], [3.835, 6.503, 10.996], [4.548, 9.486, 12.467], [4.544, 0.403, 11.692], [4.621, 8.742, 13.94], [1.43, 6.865, 7.348], [7.076, 1.969, 11.68], [1.761, 5.754, 6.197], [6.874, 4.22, 13.658], [2.933, 3.192, 10.57], [8.563, 4.352, 5.365], [3.459, 5.509, 9.78], [5.712, 1.647, 7.749], [3.672, 7.992, 10.404], [5.797, 2.002, 6.178], [7.407, 5.794, 13.676], [2.737, 7.598, 7.978], [9.898, 2.016, 5.669], [8.278, 3.137, 21.876], [9.752, 10.136, 23.26], [4.404, 1.208, 19.318], [9.754, 3.136, 23.26], [1.915, 8.386, 22.157], [6.978, 8.395, 20.083], [0.548, 4.884, 23.628], [3.028, 6.636, 21.872], [5.631, 1.45, 15.882], [5.749, 6.638, 21.678], [8.607, 1.388, 23.689], [3.356, 4.886, 23.687], [8.276, 6.64, 21.876], [9.893, 5.234, 19.444], [5.39, 2.988, 19.427], [7.369, 6.292, 15.762], [0.547, 8.387, 23.631], [8.986, 5.324, 16.592], [5.748, 10.137, 21.679], [8.018, 1.31, 18.2], [7.157, 6.486, 18.149], [0.867, 6.753, 19.515], [0.501, 3.136, 21.672], [5.796, 1.386, 23.635], [3.03, 3.137, 21.872], [8.608, 8.389, 23.689], [4.502, 3.135, 23.262], [4.603, 8.298, 19.155], [7.165, 1.388, 22.164], [3.355, 1.387, 23.686], [9.254, 2.862, 18.637], [10.284, 9.045, 14.828], [7.167, 4.888, 22.162], [2.53, 5.063, 16.007], [5.66, 6.662, 19.576], [0.719, 10.053, 19.316], [0.499, 10.135, 21.673], [6.971, 4.778, 20.064], [0.5, 6.637, 21.674], [8.608, 4.889, 23.688], [0.093, 0.165, 15.762], [7.163, 8.388, 22.166], [1.917, 4.885, 22.157], [1.818, 0.327, 14.519], [2.897, 4.769, 17.952], [5.463, 10.037, 19.592], [1.854, 4.762, 20.0], [4.499, 10.136, 23.263], [9.278, 0.04, 19.041], [7.686, 8.182, 16.18], [4.209, 3.138, 17.516], [8.265, 4.732, 18.494], [1.916, 1.387, 22.156], [9.752, 6.637, 23.26], [1.276, 3.542, 17.723], [5.797, 4.886, 23.633], [6.646, 10.194, 17.921], [4.5, 6.635, 23.263], [5.751, 3.136, 21.678], [5.65, 3.407, 16.031], [10.254, 8.165, 18.669], [1.315, 0.008, 17.376], [3.354, 8.386, 23.684], [6.894, 1.462, 19.964], [0.547, 1.388, 23.628], [1.365, 1.424, 19.942], [1.793, 8.509, 20.104], [5.599, 5.537, 16.141], [0.516, 3.24, 19.558], [3.027, 10.137, 21.873], [8.276, 10.138, 21.876], [5.795, 8.386, 23.638], [3.532, 5.456, 14.175], [1.241, 4.837, 13.691], [3.478, 0.917, 16.201], [6.807, 3.18, 17.867], [3.537, 7.602, 14.124], [6.225, 8.334, 13.941], [7.295, 3.436, 12.322], [7.475, 3.677, 15.077], [2.957, 2.546, 14.786], [10.354, 6.479, 12.222], [4.532, 4.978, 19.282], [2.14, 6.573, 18.098], [4.547, 9.771, 15.208], [6.8, 10.07, 15.462], [0.467, 4.312, 15.741], [0.579, 8.59, 12.836], [8.213, 8.515, 18.28], [7.1, 7.417, 12.066], [9.813, 6.47, 9.945], [8.661, 0.639, 16.347]]}, "structure_after_r2SCAN": {"cell_angstrom": [10.5, 10.5, 29.0], "elements": "O O O Si O Si Si Si Si O O O Si O O Si O O Si O Si O O Si O Si O Si O Si O O O O O Si O O Si O Si O O O O O O Si O O O O O O O Si O Si Si Si Si O Si O O O O O Si O O O O Hf O Hf Hf O O O O O O O O O Hf Hf O O O Hf O Hf O O O O Hf O Hf O O O Hf O Hf Hf O O O O Hf Hf Hf O Hf Hf O Hf O O O Hf Hf Hf O O O Hf O Hf O O O O O O O O Hf O O O Tb O Tb O O O O O O O O O O Tb Tb Tb Tb Tb Tb O", "tags": "10100111100101111100001100001000111111010101001000010001111010110101010022122122122221112121112222212211211121221221111211112212122111212111122211111111111111111111", "positions_angstrom": [[1.14, 8.042, 10.35], [8.64, 5.703, 7.591], [2.448, 9.898, 9.124], [5.654, 4.928, 6.782], [6.681, 10.021, 8.891], [6.067, 0.97, 9.129], [1.992, 2.26, 14.069], [1.213, 5.387, 12.073], [2.443, 4.245, 9.628], [6.353, 4.644, 8.228], [8.553, 8.902, 7.473], [1.594, 2.452, 12.519], [1.719, 0.686, 8.572], [8.304, 1.004, 12.148], [5.173, 6.282, 11.724], [9.231, 10.244, 11.561], [4.814, 0.579, 10.057], [0.253, 10.422, 12.001], [2.967, 1.622, 6.003], [2.766, 3.223, 5.692], [8.082, 9.222, 8.97], [2.188, 3.916, 8.061], [7.905, 7.831, 9.811], [2.222, 1.859, 11.168], [8.873, 7.211, 5.444], [7.969, 4.474, 8.438], [9.904, 9.843, 5.432], [2.728, 4.519, 6.646], [0.589, 2.513, 14.915], [0.227, 0.651, 5.973], [0.451, 7.987, 6.814], [4.494, 1.259, 5.51], [5.341, 4.238, 13.576], [9.061, 10.134, 9.925], [8.477, 4.736, 9.911], [2.428, 8.341, 9.424], [1.26, 1.496, 9.909], [2.641, 6.226, 11.957], [8.563, 2.838, 6.05], [3.12, 0.659, 11.844], [8.208, 5.837, 6.021], [7.001, 1.957, 10.027], [2.876, 1.287, 7.597], [5.77, 1.453, 12.324], [8.455, 3.114, 7.664], [5.592, 3.574, 5.916], [1.147, 4.57, 10.66], [9.53, 8.482, 6.26], [0.432, 0.506, 7.589], [6.58, 5.996, 5.973], [1.726, 0.815, 5.311], [8.639, 8.93, 12.33], [4.114, 5.325, 6.907], [0.811, 6.047, 8.6], [7.326, 1.817, 5.635], [3.87, 6.474, 10.857], [5.068, 9.517, 12.377], [4.687, 0.429, 11.641], [4.553, 8.85, 13.84], [1.43, 6.865, 7.348], [7.158, 2.015, 11.63], [1.761, 5.754, 6.197], [6.969, 4.362, 13.402], [3.148, 3.007, 10.46], [8.563, 4.352, 5.365], [3.559, 5.411, 9.704], [5.712, 1.647, 7.749], [3.769, 7.984, 10.308], [5.797, 2.002, 6.178], [7.526, 5.909, 13.393], [2.737, 7.598, 7.978], [9.898, 2.016, 5.669], [8.359, 3.472, 21.456], [9.832, 10.471, 22.84], [4.475, 1.344, 18.694], [9.834, 3.471, 22.84], [1.995, 8.721, 21.737], [7.107, 8.667, 19.65], [0.628, 5.219, 23.208], [3.108, 6.971, 21.453], [5.821, 1.616, 15.753], [5.829, 6.973, 21.259], [8.687, 1.722, 23.269], [3.436, 5.221, 23.267], [8.357, 6.974, 21.457], [9.956, 5.581, 18.9], [5.424, 3.246, 18.994], [7.14, 6.659, 15.412], [0.628, 8.722, 23.211], [8.884, 5.683, 16.13], [5.828, 10.471, 21.26], [8.041, 1.618, 17.687], [7.083, 6.801, 17.607], [0.958, 7.098, 19.105], [0.582, 3.47, 21.252], [5.876, 1.721, 23.216], [3.11, 3.471, 21.452], [8.688, 8.723, 23.269], [4.582, 3.47, 22.843], [4.699, 8.604, 18.772], [7.246, 1.722, 21.744], [3.435, 1.722, 23.266], [9.29, 3.19, 18.138], [10.712, 9.152, 14.723], [7.247, 5.222, 21.743], [2.45, 5.526, 15.707], [5.728, 6.946, 19.167], [0.732, 10.389, 19.004], [0.579, 10.47, 21.254], [7.108, 5.223, 19.647], [0.58, 6.972, 21.254], [8.689, 5.224, 23.268], [0.337, 0.371, 15.496], [7.244, 8.723, 21.746], [1.997, 5.22, 21.737], [2.155, 0.682, 14.529], [2.982, 5.112, 17.583], [5.634, 10.287, 19.175], [1.899, 5.086, 19.599], [4.579, 10.471, 22.844], [9.315, 0.406, 18.602], [7.734, 8.514, 15.669], [4.203, 3.377, 17.252], [8.283, 5.035, 18.007], [1.996, 1.722, 21.737], [9.833, 6.972, 22.84], [1.377, 3.864, 17.362], [5.877, 5.221, 23.213], [6.78, 10.431, 17.504], [4.58, 6.97, 22.843], [5.832, 3.47, 21.259], [5.495, 3.559, 15.592], [10.358, 8.524, 18.267], [1.485, 0.298, 17.152], [3.435, 8.721, 23.265], [6.927, 1.751, 19.527], [0.628, 1.722, 23.208], [1.427, 1.783, 19.558], [1.865, 8.848, 19.717], [5.368, 5.701, 15.797], [0.531, 3.581, 19.135], [3.107, 10.472, 21.453], [8.356, 10.472, 21.456], [5.876, 8.721, 23.218], [3.693, 5.79, 13.988], [1.456, 4.768, 13.528], [3.661, 1.077, 16.296], [6.781, 3.502, 17.493], [3.145, 8.086, 13.722], [5.842, 7.845, 13.999], [7.48, 3.494, 12.157], [7.415, 3.775, 14.847], [3.356, 2.871, 14.754], [10.487, 6.429, 12.159], [4.624, 5.255, 18.93], [2.363, 6.952, 17.834], [4.702, 9.942, 15.017], [6.971, 10.44, 14.92], [0.414, 4.648, 15.482], [0.962, 8.544, 12.741], [8.315, 8.798, 17.774], [6.954, 7.544, 11.9], [9.811, 6.472, 9.938], [8.823, 0.843, 15.924]]}, "notes_on_the_results": {"known_limit": "Where our DFT code holds a lanthanide's 4f shell in the core, it uses pslibrary's PAW files with an added f projector. That projector was set by agreement with VASP, so a repeat in VASP isn't wholly independent. "}, "run_times": ["melt and quench of 2 cells with the learned potential PET-MAD, 64 runs (164 atoms): 2,140 to 5,360 s each on 4 vCPUs (AMD EPYC, Intel Xeon).", "r²SCAN relaxation in our DFT code, 128 runs (164 atoms): 125 to 1,209 s each on 16 vCPUs (AMD EPYC, Intel Xeon).", "HSE06 single point in our DFT code, 4 runs (164 atoms): 485 to 1,834 s each on 16 vCPUs (AMD EPYC, Intel Xeon)."]}